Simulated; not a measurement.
{"formula": "HfMnAu4", "space_group": "P4/mmm", "property": "electric field gradients and quadrupole couplings", "method": {"name": "r²SCAN", "program": "dft", "known_error": "These runs use the DFT code's usual PAW data, as the ground state did."}, "notes": ["The gradients are for atoms at rest. Vzz is the tensor's principal value of largest size. A coupling is the size of eQVzz/h, for the isotope's tabulated quadrupole moment Q (Stone, IAEA, INDC(NDS)-0833, 2021). A site's number counts its element's sites in the structure's order.", "Spin–orbit coupling is left out, which can move the gradients at and beside Hf and Au. In our tests it moved some heavy elements' by next to nothing, and Bi's in Bi₂Se₃ by over half.", "The gradients are those of the magnetic state, whose order, uneven filling of the orbitals or slight distortion can give a site a gradient or an asymmetry that the structure's symmetry forbids. Where it makes a site's atoms differ, the largest is given. An NQR line leaves out the hyperfine field of that order, which would split it.", "The remaining notes are on the crystal's structure and ground state.", "r²SCAN can give a metal moments that are too large, or that the real one lacks, and can choose the wrong order."], "caution": "Some of these results are doubtful; see the notes after them.", "values": {"sites": {"Hf": {"Vzz_1e21_V_per_m2": -7.27, "asymmetry": 0.0, "isotope": "177Hf", "quadrupole_coupling_size_MHz": 592, "highest_NQR_line_MHz": 127}, "Mn": {"Vzz_1e21_V_per_m2": -0.64, "asymmetry": 0.0, "isotope": "55Mn", "quadrupole_coupling_size_MHz": 5.13, "highest_NQR_line_MHz": 1.54}, "Au1": {"Vzz_1e21_V_per_m2": -16.1, "asymmetry": 0.0, "Vzz_axis": "along c (along its bonds to Au and Hf)", "isotope": "197Au", "quadrupole_coupling_size_MHz": 213, "highest_NQR_line_MHz": 107}, "Au2": {"Vzz_1e21_V_per_m2": -7.84, "asymmetry": 0.0, "Vzz_axis": "along c (along its bonds to Au and Mn)", "isotope": "197Au", "quadrupole_coupling_size_MHz": 104, "highest_NQR_line_MHz": 51.8}}}, "structure": {"cell": {"a": 3.488, "c": 8.725}, "sites": [["Hf", "1a", 0, 0, 0], ["Mn", "1d", 0.5, 0.5, 0.5], ["Au", "2g", 0, 0, 0.3399], ["Au", "2h", 0.5, 0.5, 0.1682]], "relaxed_in": "r²SCAN", "starting_structure": "a calculated one from the Open Quantum Materials Database"}, "ground_state": {"method": "r²SCAN", "program": "dft", "energy_above_hull_meV_per_atom": 24, "magnetic_order": "ferromagnetic"}, "notes_on_the_results": {"notes": ["By Löwdin's projections in the DFT code, Au1's d orbitals hold 9.70 electrons, and dxy + dx²−y² − (dxz + dyz)/2 − dz² is +0.05, with z along the axis of Vzz; Au2's d orbitals hold 9.57 electrons, and dxy + dx²−y² − (dxz + dyz)/2 − dz² is −0.01, with z along the axis of Vzz. These counts move charge from anions to cations, so they compare only between sites with like neighbours, and to about 0.03 electron. A positive imbalance makes Vzz more positive, but uneven p orbitals, which aren't counted, often outweigh it.", "The gradient at Au1 and Au2 is less sure than the known error says. Those of linear gold(I) were 11 to 38% too small, and those of square-planar gold(III) up to 1.9 mm/s off, most of all where the measured one is near zero.", "At Hf and Mn, a coarser mesh of k-points may change the gradient by up to a quarter, or by 0.04 × 10²¹ V/m² where it is small.", "The remaining notes are on the crystal's structure and ground state.", "The crystal lies 24 meV per atom above another structure of this formula, one built by analogy with a form of LiHfAu₄, in space group C2/m."]}, "run_times": {"this_property": ["r²SCAN single point with electric field gradients (6 atoms, 3,888 k-points, spin-polarised): 42 s on 16 vCPUs (Intel Xeon).", "r²SCAN single point with electric field gradients on a coarser k-mesh as a check (6 atoms, 1,620 k-points, spin-polarised): 2.2 min on 4 vCPUs (Intel Xeon).", "r²SCAN single point (6 atoms, 784 k-points, spin-polarised): 51 s on 4 vCPUs (AMD EPYC).", "Together these used 24 vCPU-minutes."]}}